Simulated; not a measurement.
{"formula": "Sc2RuGa8", "space_group": "P4/mmm", "property": "optical response and colour of a metal", "method": {"name": "r²SCAN", "program": "dft", "known_error": "In our tests on 21 metals, its reflectance near 633 nm missed the measured one by 4 percentage points in the median, but by 19 to 28 in copper, TiN and AuAl₂, and in an earlier test by 38 in VN."}, "notes": ["The spectrum is that of independent particles, without local fields or spin–orbit coupling. The free electrons' damping isn't calculated, but taken as 0.1 eV. The transitions between bands are smeared by 0.1 eV, and their lifetimes, which would smooth peaks and dips, are left out.", "A reflectance is a flat surface's at normal incidence, and the colour is that of its mirror reflection in daylight. They and ε are means over polarisations. The film is free-standing and has that mean ε, and the sunlight is AM1.5G. The sphere is far smaller than the wavelength, and a value for a range is a mean over photon energy.", "The lowest plasmon is taken as the first energy at which ε₁ rises through zero with an ε₂ under 2, or under 5 if that zero is sharp. The strongest peak of energy loss can lie far higher. Over 8 eV ε₁ often grazes zero, so the plasmon can be many eV wide, and another zero could have counted. Its energy hasn't been tested against measurement."], "structure": {"cell": {"a": 4.136, "c": 10.842}, "sites": [["Sc", "2g", 0, 0, 0.3125], ["Ru", "1a", 0, 0, 0], ["Ga", "2e", 0, 0.5, 0.5], ["Ga", "2h", 0.5, 0.5, 0.3099], ["Ga", "4i", 0, 0.5, 0.128]], "relaxed_in": "r²SCAN", "starting_structure": "a calculated one from the Alexandria database"}, "values": {"unscreened_plasma_energy_of_free_electrons_eV": 4.74, "least_unscreened_plasma_energy_over_polarisations_eV": 4.27, "polarisation_of_plasmon_and_onset": "across c", "lowest_plasmon_eV": 14.81, "interband_onset_eV": null, "reflectance_percent": {"450 nm": 60, "550 nm": 61, "633 nm": 60, "650 nm": 59}, "permittivity_at_633_nm": {"ε1": 1.0, "ε2": 31}, "interband_ε2": {"0.5 eV": 52, "0.75 eV": 52, "1 eV": 42, "1.25 eV": 35, "1.5 eV": 27, "2 eV": 31, "3 eV": 17, "5 eV": 8.7}, "colour_CIELAB": {"L*": 82, "a*": -1, "b*": 1, "C*": 1}, "sunlight_absorbed_by_an_opaque_piece_percent": 37, "daylight_through_a_10_nm_film_percent": 15, "width_of_hyperbolic_range_eV": 0.0, "absorption_of_a_small_sphere_in_water_um2_per_um3": {"400 to 700 nm": 12, "700 to 1350 nm": 4.4}, "mean_interband_ε2_from_800_to_2500_nm": 41}, "ground_state": {"method": "r²SCAN", "program": "dft", "energy_above_hull_meV_per_atom": 10, "magnetic_order": "none"}, "notes_on_the_results": {"notes": ["The free electrons' plasma energy is 4.74 eV (5.0 across c and 4.3 along c). The plasmon is given for light polarised across c, where the crystal conducts best. That polarisation's ε₁ first rises through zero at 1.34 eV, but with an ε₂ of 30 that is too damped to count as a plasmon. The lowest zero that is sharp, or has little loss, is the plasmon at 14.81 eV.", "For light polarised across c, the ε₂ of the transitions between bands is already over 1 at 0.3 eV, the lowest energy that is looked at, so no onset is given. A clear window, in which it stays under 1 just above the plasmon, is looked for only where the plasmon lies under 5 eV.", "At 633 nm, depending on the polarisation, it reflects 62% across c and 55% along c, a contrast of 7 points.", "The absorption of a small sphere of it in water has no strong, clear peak between 0.5 and 5 eV, but rises to 60 μm² per μm³ by 5 eV. The sphere's plasmon needs ε₁ near −3.5 and a small ε₂.", "From 1.34 eV to 1.91 eV, ε₁ is negative for one polarisation and positive for another, and that is the widest of several such stretches. But to count as hyperbolic it has to be larger in size than ε₂ in both, and no such range is 0.05 eV wide. Within that stretch it comes nearest at 1.64 eV, where ε is 5.0 + 28i across c and −4.4 + 25i along c."]}, "run_times": {"this_property": ["r²SCAN single point with independent-particle optics (11 atoms, 324 k-points, 162-point k-mesh for the optics, 145 bands, k·p interpolation between the k-points): 1.8 min on 4 vCPUs (AMD EPYC)."]}}